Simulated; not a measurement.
{"formula": "Cr2(SO4)3", "space_group": "R-3", "property": "relaxed structure and ground state", "method": {"name": "optB88-vdW", "program": "VASP 6.6.1", "in_general": "The crystal is relaxed with density functional theory in VASP, a plane-wave PAW code, using optB88-vdW, a nonlocal van der Waals functional, with spin. DFT starts from a learned potential's guess (PET-MAD or PET-OMat) where that lies near the starting structure, and from the starting structure too where the guess goes far. A few collinear magnetic orders are tried wherever a moment survives, and the relaxation keeps the starting symmetry unless such an order lowers it. All this is at 0 K, for perfectly ordered crystals, without zero-point energy, spin–orbit coupling or a Hubbard U. VASP gives the energies, forces and stresses, and our own optimiser moves the atoms and the cell, with the stress corrected for the finite cutoff.", "caveats": ["This functional's exchange is a GGA's, which makes a magnetic insulator's gap far too narrow, or closes it. In our test rev-vdW-DF2 gave NiCl₂ 1.0 eV, where HSE06 gave 4.2."]}, "notes": ["This functional's exchange is a GGA's, which makes a magnetic insulator's gap far too narrow, or closes it. In our test rev-vdW-DF2 gave NiCl₂ 1.0 eV, where HSE06 gave 4.2."], "values": {"volume_Å3_per_atom": 12.41, "density_g_per_cm3": 3.09, "formation_energy_eV_per_atom": -1.594, "band_gap_eV": 1.94, "least_direct_gap_eV": 1.97, "magnetic_order": "antiferromagnetic", "net_spin_moment_μB_per_formula_unit": 0.0, "largest_atomic_spin_moment_μB": 2.37}, "structure": {"cell": {"a": 8.13, "c": 22.114}, "sites": [["Cr", "6c", 0, 0, 0.1434], ["Cr", "6c", 0, 0, 0.3483], ["S", "18f", 0.002, 0.2911, 0.7493], ["O", "18f", 0.0064, 0.7994, 0.1916], ["O", "18f", 0.0436, 0.2097, 0.0881], ["O", "18f", 0.0904, 0.2287, 0.7017], ["O", "18f", 0.0923, 0.2303, 0.4001]], "relaxed_in": "optB88-vdW", "starting_structure": "a measured one from the Crystallography Open Database", "before_relaxation": {"space_group": "R-3", "cell": {"a": 8.124, "c": 21.944}, "sites": [["Cr", "6c", 0, 0, 0.1439], ["Cr", "6c", 0, 0, 0.3492], ["S", "18f", 0.0023, 0.2908, 0.7493], ["O", "18f", 0.0073, 0.8036, 0.1927], ["O", "18f", 0.0349, 0.2049, 0.0891], ["O", "18f", 0.0824, 0.2252, 0.7009], ["O", "18f", 0.0849, 0.2271, 0.4008]]}}, "measured": ["Measured at an unlisted temperature: a = 8.124 Å and c = 21.944 Å (Zeitschrift für Kristallographie 204, 57, 1993; COD 9011500). The relaxed volume is 0.9% larger. In the measured cell, the relaxed fractional coordinates put every atom within 0.07 Å of its measured place."], "notes_on_the_results": {"notes": ["Relaxed Cr₂(SO₄)₃: space group R-3, 34 atoms in the primitive cell, 12.41 Å³ per atom, 3.09 g/cm³", "Neighbours: Cr1 and Cr2 have 6 O at 1.96 to 1.99 Å [CrO₆ octahedron, angles 83 to 98°]. S has 4 O (1 at 1.48, 2 at 1.49 and 1 at 1.50 Å). O1, O2, O3 and O4 have 1 S at 1.48 to 1.50 Å and 1 Cr at 1.96 to 1.99 Å (S–O–Cr 133 to 151°).", "Formation energy: −1.594 eV per atom, from antiferromagnetic bcc Cr (space group Im-3m), orthorhombic S₈ (space group Fddd) and O₂ molecules.", "Magnetism: antiferromagnetic, with no net moment. Spins are opposed in all of the Cr1–Cr2 pairs at 4.53 Å and in all of the Cr2–Cr2 pairs at 4.74 Å. The spins form alternating (012) layers, 2.4 to 3.5 Å apart. The moments within atomic spheres, whose radii are about 0.4 of each atom's shortest bond and so grow with it, are Cr1 ±2.36, Cr2 ±2.37 μB.", "This is the lowest state found from 14 collinear starts. On the structure relaxed from parallel spins, rougher runs with fewer k-points give the states these energies in meV per Cr, by the share of pairs that are opposed: this order (all of Cr1–Cr2 at 4.53 Å, all of Cr2–Cr2 at 4.74 Å and all of Cr1–Cr1 at 4.81 Å), −5.1; all of Cr1–Cr2 at 4.53 Å, 2/3 of Cr2–Cr2 at 4.74 Å and 2/3 of Cr1–Cr1 at 4.81 Å, −3.8; all of Cr1–Cr2 at 4.53 Å, 2/3 of Cr2–Cr2 at 4.74 Å and 1/3 of Cr1–Cr1 at 4.81 Å, −3.3; parallel, 0. With the full k-points, and relaxed only where that promised a gain, this state lies 5.1 meV per Cr below parallel spins. Relaxing this order promised next to no gain, so its structure is the one to which the parallel start relaxed. The list leaves out further states, from −2.4 up.", "Band gap (optB88-vdW): 1.94 eV, indirect, from the zone-boundary point k = (0.5, 0, 0.5) to the zone-boundary point k = (0, 0.5, 1). The least direct gap is 1.97 eV, at a point near k = (0, 0.4, 0.6). Here k is in the reciprocal axes of the conventional cell."]}, "run_times": {"this_calculation": ["The learned potential PET-OMat, first guess at the structure, which DFT may not use (34 atoms): 10 s on 4 vCPUs (AMD EPYC).", "VASP, optB88-vdW single point, 18 runs: from 86 s (34 atoms, 16 k-points, light settings) to 16 min (68 atoms, 16 k-points, spin-polarised, light settings) on 32 vCPUs, summing to 1.8 h.", "The learned potential PET-OMat, finite-difference Hessian to precondition DFT's relaxation (34 atoms): 11 s on 4 vCPUs (AMD EPYC).", "VASP, optB88-vdW relaxation (34 atoms, 16 k-points, spin-polarised, 5 steps): 14 min on 32 vCPUs (AMD EPYC).", "VASP, optB88-vdW single point with band energies (34 atoms, 4×4×4 k-mesh, bands at 88 k-points, spin-polarised): 25 min on 32 vCPUs (AMD EPYC).", "Together these used 78 vCPU-hours."]}}